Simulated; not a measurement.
{"formula": "YBi3Cr4O12", "space_group": "Pm", "property": "refractive index and optical absorption", "method": {"name": "r²SCAN+U by independent particles, moved to HSE06's gap, without excitons, local fields, phonons or spin–orbit coupling", "program": "dft", "known_error": "We have no test on magnets, and in our tests on 54 other crystals with direct gaps over 1.2 eV, it missed the refractive index measured below the gap by 3% on average."}, "notes": ["In a magnet one shift for all transitions is crude, and those within an ion's own shell, which colour many such crystals, are missing. If p, d or f levels of Bi form a band edge, spin–orbit coupling mixes them, which can brighten a weak or forbidden transition, though not one that parity forbids.", "Spin–orbit coupling, which is left out, narrows the band gap by an estimated 0.32 eV, and may move the onsets by as much.", "The onsets share the error of HSE06's gap. In our tests on 44 magnetic insulators of 3d metals, HSE06 missed the measured gap, mostly an edge of absorption, by 0.7 eV on average, and was usually too wide.", "Coordinates of k are in the reciprocal axes of the conventional cell.", "The remaining notes are on the crystal's structure and ground state.", "In our tests on oxides, the gap in r²SCAN with a U missed measured ones by 0.5 eV on average, and was about as often too wide as too narrow.", "With spin–orbit coupling a gap in r²SCAN+U is usually too narrow, so it needn't be nearer the real one than the gap without.", "r²SCAN+U can choose the wrong magnetic order, or give one to a crystal that really has none."], "values": {"refractive_index_at_long_wavelengths": 2.41, "electronic_permittivity": 5.78, "refractive_index_at_589_nm": 2.49, "refractive_index_at_589_nm_by_polarisation": {"along b": 2.48, "at 17° from c": 2.49, "at 17° from a": 2.5}, "birefringence_at_long_wavelengths": 0.022, "birefringence_at_589_nm": 0.022, "abbe_number": 22, "onset_of_direct_absorption_at_1_per_μm_eV": 4.04, "onset_above_band_gap_eV": 0.3, "onset_of_direct_absorption_at_10_per_μm_eV": 4.21, "direct_absorption_at_589_nm_per_μm": 0, "efficiency_of_an_ideal_solar_cell_0.5_μm_thick_by_direct_absorption_percent": 0.0}, "structure": {"cell": {"a": 5.367, "b": 7.697, "c": 5.566, "beta": 90.03}, "sites": [["Y", "1a", -0.0003, 0, 0.0013], ["Bi", "1a", 0.4752, 0, 0.5101], ["Bi", "1b", 0.4964, 0.5, 0.6098], ["Bi", "1b", 0.9783, 0.5, 0.1077], ["Cr", "2c", 0.4846, 0.2467, 0.063], ["Cr", "2c", 0.9847, 0.2476, 0.5616], ["O", "1a", 0.5868, 0, 0.0862], ["O", "1a", 0.8948, 0, 0.5967], ["O", "1b", 0.076, 0.5, 0.538], ["O", "1b", 0.3952, 0.5, 0.0406], ["O", "2c", 0.1788, 0.1987, 0.2603], ["O", "2c", 0.2771, 0.1983, 0.7732], ["O", "2c", 0.6796, 0.292, 0.3636], ["O", "2c", 0.7885, 0.2893, 0.8621]], "relaxed_in": "r²SCAN+U (U = 1 eV on Cr)", "starting_structure": "a guess, made by putting other elements into another crystal's structure, and relaxing or resizing it with learned potentials"}, "ground_state": {"method": "r²SCAN+U", "program": "dft", "energy_above_hull_meV_per_atom": 19, "magnetic_order": "antiferromagnetic"}, "notes_on_the_results": {"notes": ["Every transition is moved up by 1.05 eV, which makes the least direct gap 3.92 eV, as in HSE06. The band gap in HSE06 is 3.74 eV, and without phonons nothing is absorbed between the two.", "The transition across r²SCAN+U's least direct gap, at a point near k = (0.26, 0.04, 0.28), is forbidden or nearly so: its Kane energy 2|p|²/m is under 0.01 eV. The first transition at that point whose mean Kane energy is 1 eV or more lies 1.72 eV higher.", "The polarisations' onsets lie close together: their spread, from where one reaches 1 per μm to where all do, is 0.03 eV.", "Up to 11 eV, the mean ε₂, smoothed, has a peak of 10 at 7.1 eV."]}, "run_times": {"this_property": ["HSE06 single point with band energies (20 atoms, 32 k-points, bands at 5 k-points, spin-polarised): 1.8 min on 16 vCPUs (AMD EPYC).", "r²SCAN+U single point with independent-particle optics, 2 runs (20 atoms, 180 k-points, spin-polarised): 2.5 min (1 k-point for the optics, 55 empty bands) and 36 min (79 empty bands) on 16 vCPUs (AMD EPYC).", "Together these used 11 vCPU-hours."]}}